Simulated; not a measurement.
{"formula": "Ti2Nb10InSn3", "space_group": "Pmmm", "property": "magnetic ground state among collinear orders", "method": {"name": "r²SCAN", "program": "dft", "known_error": "On metals with no moment on V to Ni or in an f shell in our tests, it told rightly whether a magnet has a net moment or is an antiferromagnet in 4 of 7, gave moments to 7 of 18 that have no magnetic order, and made weak magnets' moments several times too large. Its competing phases and elements may have used any of our builds. Put on one zero, their energies agreed within 0.13 meV per atom in nine of ten, but about one magnetic run in fifty ended in another state."}, "notes": ["The moments are spins alone, and a site's is that within a sphere whose radius is about 0.4 of its atom's shortest bond.", "A label such as Nb2 counts that element's sites, in the structure's order.", "The values with spin–orbit coupling rest on a further run, with no atom moved and the spins started along c. All the others leave it out.", "r²SCAN can give a metal moments that are too large, or that the real one lacks, and can choose the wrong order."], "caution": "Some of these results are doubtful; see the notes after them.", "structure": {"cell": {"a": 5.331, "b": 5.268, "c": 10.572}, "sites": [["Ti", "2i", 0.2489, 0, 0], ["Nb", "2j", 0.2448, 0, 0.5], ["Nb", "2r", 0, 0.5, 0.1216], ["Nb", "2r", 0, 0.5, 0.3737], ["Nb", "4v", 0.5, 0.2475, 0.2497], ["In", "1f", 0.5, 0.5, 0], ["Sn", "1h", 0.5, 0.5, 0.5], ["Sn", "2q", 0, 0, 0.2482]], "relaxed_in": "r²SCAN", "starting_structure": "a calculated one, made by putting other elements into a structure from the Materials Project or the Crystallography Open Database and relaxing it with the learned potential PET-OMat"}, "values": {"magnetic_order": "antiferromagnetic", "kind_of_order_is_decided_in_this_method": true, "net_moment_μB_per_formula_unit": 0.0, "site_moments_μB": {"Ti": [0.53, -0.53], "Nb2": [0.09, -0.09]}, "with_spin_orbit": {"sizes_of_spin_moments_μB": {"Ti": 0.5}}, "without_it_on_the_same_k_points": {"sizes_of_spin_moments_μB": {"Ti": 0.5}}, "list_of_orders": [{"order": "the ground state's order (spins opposed in all of the Ti–Ti pairs at 2.65 Å, none at 2.68 Å, none at 5.27 Å and none at 10.56 Å)", "energy_meV_per_magnetic_atom": -5.4}, {"order": "spins opposed in all of the Ti–Ti pairs at 2.65 Å, none at 2.68 Å, none at 5.27 Å and all at 10.56 Å", "energy_meV_per_magnetic_atom": -4.1}, {"order": "spins opposed in none of the Ti–Ti pairs at 2.65 Å, none at 2.68 Å, none at 5.27 Å and all at 10.56 Å", "energy_meV_per_magnetic_atom": -0.6}, {"order": "parallel spins", "energy_meV_per_magnetic_atom": 0}]}, "ground_state": {"method": "r²SCAN", "program": "dft", "energy_above_hull_meV_per_atom": 27}, "notes_on_the_results": {"notes": ["By their coarse meshes of k-points, the list's energies can be several meV off.", "Spins are parallel out to 2.65 Å, and opposed in all of the Ti–Ti pairs at 2.68 Å. The spins form (100) layers 2.7 Å apart, two up and two down.", "This is the lowest state found from 17 collinear starts. The list's distances and energies, per Ti, are from rougher runs with fewer k-points, on the structure relaxed from parallel spins. With the two compared states relaxed and with the full k-points, this state lies 6.3 meV per Ti below parallel spins. The list leaves out further states, from +1.7 up."]}}